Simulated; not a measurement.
{"formula": "Ba4MnSb3O12", "space_group": "Im-3m", "property": "relaxed structure and formation energy", "method": {"name": "r²SCAN+U (U = 1.7 eV on Mn)", "program": "dft", "known_error": "On oxides and halides with a U in our tests, it missed measured formation enthalpies by 0.03 eV per atom and volumes by 1% on average. Its competing phases and elements may have used any of our builds. Put on one zero, their energies agreed within 0.13 meV per atom in nine of ten, but about one magnetic run in fifty ended in another state."}, "notes": ["A learned potential took the relaxation's first steps, and DFT finished it. No distortion of lower symmetry was looked for, except any that an order of spins or orbitals brings, so the crystal may be unstable against one.", "The values with spin–orbit coupling rest on a further run, with no atom moved and the spins started along c. All the others leave it out.", "The hull is built from a list of measured and predicted phases of these elements, in the same method. Most of those were relaxed by a learned potential and then loosely by DFT, which in a few left the potential's cell as it was.", "The energies of the metals with a U, and of O₂, F₂ and Cl₂, each have a shift that is fitted to measured formation enthalpies.", "The states at the Fermi level are averaged over about 0.1 eV.", "A label such as O1 counts that element's sites, in the structure's order.", "The formation energy is relative to bcc Ba, Mn's fitted energy, rhombohedral Sb and O₂'s fitted energy.", "Our list of phases has no other structure of this formula, so none was compared.", "A non-collinear magnetic order, of which none was calculated, may be lower.", "r²SCAN+U can choose the wrong magnetic order, or give one to a crystal that really has none."], "caution": "Some of these results are doubtful; see the notes after them.", "structure": {"cell": {"a": 8.305}, "sites": [["Ba", "8c", 0.25, 0.25, 0.25], ["Mn", "2a", 0, 0, 0], ["Sb", "6b", 0, 0.5, 0.5], ["O", "12d", 0.25, 0, 0.5], ["O", "12e", 0.2617, 0, 0]], "relaxed_in": "r²SCAN+U (U = 1.7 eV on Mn)", "before_relaxation": {"source": "a calculated one from the Alexandria database", "space_group": "Im-3m", "cell": {"a": 8.404}, "sites": [["Ba", "8c", 0.25, 0.25, 0.25], ["Mn", "2a", 0, 0, 0], ["Sb", "6b", 0, 0.5, 0.5], ["O", "12d", 0.25, 0, 0.5], ["O", "12e", 0.2615, 0, 0]]}}, "values": {"formation_energy_eV_per_atom": -2.424, "energy_above_hull_meV_per_atom": 25, "band_gap_eV": 0.0, "states_at_fermi_level_per_eV_per_atom": 0.07, "unenhanced_sommerfeld_coefficient_mJ_per_K2_per_mol_of_atoms": 0.17, "density_g_per_cm3": 6.73, "volume_Å3_per_atom": 14.32, "magnetic_order": "antiferromagnetic", "kind_of_order_is_decided_in_this_method": true, "net_moment_μB_per_formula_unit": 0.0, "formation_energy_with_spin_orbit_eV_per_atom": -2.418, "band_gap_with_spin_orbit_eV": 0.0, "states_at_fermi_level_with_spin_orbit_per_eV_per_atom": 0.07, "dimensions_of_bonding": 3, "is_polar": false, "nearest_neighbours_Å": {"Sb–O": 1.98, "Mn–O": 2.17, "Ba–O": 2.94}, "neighbours": {"Ba": "12 O at 2.94 Å [BaO₁₂ cuboctahedron]", "Mn": "6 O at 2.17 Å [MnO₆ octahedron]", "Sb": "6 O (2 at 1.98 and 4 at 2.08 Å) [SbO₆ octahedron]", "O1": "2 Sb at 2.08 Å (180° apart) and 4 Ba at 2.94 Å", "O2": "1 Sb at 1.98 Å, 1 Mn at 2.17 Å (Sb–O–Mn 180°) and 4 Ba at 2.94 Å"}, "shortest_distances_of_other_pairs_Å": {"Ba–Mn": 3.6, "Ba–Sb": 3.6}, "lowest_mixture_of_other_formulas": [{"formula": "Ba3MnSb2O9", "space_group": "C2/c", "share_of_atoms": 0.75, "formation_energy_eV_per_atom": -2.48, "structure_is_from": "the Materials Project"}, {"formula": "Ba2Sb2O5", "space_group": "Pnma", "share_of_atoms": 0.113, "formation_energy_eV_per_atom": -2.358, "structure_is_from": "the Materials Project"}, {"formula": "BaSb2O6", "space_group": "P-31m", "share_of_atoms": 0.075, "formation_energy_eV_per_atom": -2.174, "structure_is_from": "the Materials Project"}, {"formula": "Ba4Sb2O9", "space_group": "P6_3/m", "share_of_atoms": 0.062, "formation_energy_eV_per_atom": -2.574, "structure_is_by_analogy": true}], "energy_above_that_mixture_meV_per_atom": 25}, "notes_on_the_results": {"notes": ["Through its 12 O, Ba shares faces with 6 Ba, 2 Mn and 6 Sb, and corners with 12 Ba. Through its 6 O, Mn shares faces with 8 Ba, and corners with 6 Sb. Through its 6 O, Sb shares faces with 8 Ba, and corners with 2 Mn and 4 Sb (Sb–O–Sb 180°).", "Occupations of the d shells' natural orbitals, out of 1 for each spin, with U = 1.7 eV on Mn: Mn, majority 1.00 × 3, 0.96 × 2 and minority 0.09 × 2, 0.04 × 3.", "The electrons with a U may settle in several states, and this is the lowest that a search found in this cell.", "The crystal comes out as a metal with its U, which suits insulators: a U favours moments, and an order of charges or orbitals that would open a gap can be missed."]}, "run_times": {"relaxation_and_ground_state": ["The learned potential PET-OMat, first guess at the structure, which DFT may not use (20 atoms): 10 s on 4 vCPUs (AMD EPYC).", "r²SCAN+U single point, 10 runs (20 atoms, spin-polarised): from 14 s (32 k-points) to 22 s (128 k-points, light settings) on 4 vCPUs (AMD EPYC), summing to 3.1 min.", "r²SCAN+U single point, 7 runs (spin-polarised): from 12 s (40 atoms, 54 k-points, light settings) to 96 s (40 atoms, 256 k-points) on 16 vCPUs (AMD EPYC), summing to 3.2 min.", "r²SCAN+U search for the lowest filling of the orbitals, 2 runs (spin-polarised, light settings): 8 s (20 atoms, 2×2×2 k-mesh) and 33 s (40 atoms, 4 k-points) on 4 vCPUs (AMD EPYC).", "r²SCAN+U relaxation, 3 runs (20 atoms, spin-polarised): from 15 s (6×6×6 k-mesh, 4 steps) to 36 s (192 k-points, 7 steps) on 16 vCPUs (AMD EPYC), summing to 70 s.", "r²SCAN+U single point with band energies (40 atoms, 256 k-points, bands at 94 k-points, spin-polarised): 2.4 min on 16 vCPUs (AMD EPYC).", "r²SCAN+U single point with density of states (40 atoms, 32 k-points, 256-point k-mesh for the density of states, spin-polarised): 94 s on 16 vCPUs (AMD EPYC).", "r²SCAN+U+SOC single point with density of states (40 atoms, 32 k-points, 256-point k-mesh for the density of states): 19 min on 32 vCPUs (AMD EPYC).", "Together these used 13 vCPU-hours."]}}